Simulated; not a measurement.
{"material": "amorphous Ge₀.₆Ba₀.₄O₁.₆ on 4H-SiC", "family": "amorphous insulators on GaN and silicon carbide", "design": {"channel": "4H-SiC", "host": "Ge", "guest": "Ba", "share": 0.4, "nitrogen": 0}, "what": "one cell of amorphous Ge₀.₆Ba₀.₄O₁.₆", "formula": "Ba16Ge24O64", "method": "Quenched from the melt with the learned potential PET-MAD, which also gave the vibrations, and relaxed with its cell in r²SCAN (our DFT code). The gap with vibrations is from one snapshot, so its difference from the gap at rest is noisy. A gap is at Γ. It passes over one filled level for every 20 anions, and up to as many empty ones that are spread over fewer than ten atoms. The optical permittivity is from r²SCAN in VASP.", "check_against_measurements": {"summary": "Barriers for holes were compared with 18 photoemission values from three groups, mostly of simple oxides on GaN. A change of insulator within one group's values was 0.63 eV off, against 1.03 eV for predicting no change, but among the metal oxides alone it was hardly better than predicting no change. Barriers for electrons failed the same check (1.6 eV off, no better than no change), and oxynitrides, the interface's own dipole and the other properties are unchecked.", "properties": {"barrier for holes": {"bar": "missed, with an error in a change of 0.63 eV, where 0.5 was allowed and predicting no change gives 1.03", "least_change_taken_as_resolved": "0.65 eV"}}, "failed": {"barrier for electrons": "an error in a change of 1.63 eV, against a bar of 0.50 and 1.60 for predicting no change"}}, "known_limit": "Against 12 measured cases on GaN and SiC, ten of this method's conduction edges were within about 0.8 eV, as often high as low. MgO's was about 3 eV too low, and that of an oxide of Al and Ti 1.5 eV too high. So a change in the barrier for electrons between insulators was no better than predicting none.", "caveats": ["By our own rule, a cell is partly crystallised if its cations' strongest Bragg peak is over half a perfect crystal's. Glassy ones have 0.15 to 0.4 of it, and some lie between.", "The hybrid's gaps of these glasses can miss those of real films by about 2 eV either way. Silica's is 9.9 eV against a measured 8.9 (Afanas'ev and Stesmans, 2000), and MgO's barriers on GaN are 2.3 eV for holes and 0.1 for electrons, against a measured 1.2 and 2.8 (Supardan and colleagues, 2019)."], "quench_ps": 14.1, "partly_crystallised": false, "density_g_cm3": 4.559, "optical_permittivity_zz": 2.944, "gap_ev": {"r2scan": 3.755, "hse06": 4.856, "dielectric_dependent_pbe0": 6.492, "dielectric_dependent_pbe0_with_vibrations": 6.208}, "cations": {"Ba": {"anions_around": 6.312, "median_bond_angstrom": 2.778}, "Ge": {"anions_around": 4.125, "median_bond_angstrom": 1.78}}, "largest_force_left_ev_angstrom": 0.034, "structure_from_learned_potential": {"lattice_angstrom": [[12.229, 0.0, 0.0], [0.0, 12.229, 0.0], [0.0, 0.0, 12.229]], "sites_fractional": [["Ba", 0.5112, 0.6014, 0.6727], ["Ba", 0.2915, 0.0733, 0.3309], ["O", 0.2959, 0.475, 0.6559], ["Ge", 0.1415, 0.9959, 0.6031], ["O", 0.863, 0.0924, 0.755], ["O", 0.6809, 0.7334, 0.8516], ["O", 0.883, 0.7877, 0.9468], ["Ge", 0.1074, 0.8896, 0.1138], ["O", 0.4264, 0.9362, 0.567], ["Ge", 0.3475, 0.3821, 0.7621], ["Ba", 0.1533, 0.3233, 0.0388], ["O", 0.9168, 0.223, 0.3711], ["Ge", 0.2084, 0.2488, 0.6071], ["Ge", 0.1523, 0.4973, 0.6393], ["Ba", 0.8787, 0.5771, 0.7995], ["Ba", 0.1988, 0.0764, 0.8705], ["O", 0.7305, 0.5814, 0.6528], ["O", 0.9463, 0.6421, 0.1169], ["O", 0.297, 0.1693, 0.0301], ["O", 0.3011, 0.4279, 0.887], ["O", 0.636, 0.9364, 0.4511], ["Ba", 0.3624, 0.7945, 0.1805], ["Ge", 0.9011, 0.2962, 0.8942], ["O", 0.4691, 0.9052, 0.781], ["Ge", 0.7704, 0.5352, 0.5265], ["O", 0.0876, 0.5611, 0.7442], ["O", 0.9062, 0.3971, 0.0044], ["Ge", 0.5042, 0.8747, 0.4648], ["Ge", 0.0233, 0.5539, 0.4259], ["O", 0.7585, 0.7768, 0.1496], ["O", 0.6848, 0.3587, 0.1399], ["O", 0.8719, 0.3616, 0.7739], ["O", 0.4351, 0.0283, 0.1698], ["O", 0.8747, 0.2002, 0.1678], ["Ge", 0.9866, 0.3201, 0.2877], ["O", 0.5365, 0.6695, 0.2716], ["Ge", 0.5531, 0.6269, 0.4034], ["Ge", 0.083, 0.6383, 0.1789], ["O", 0.6989, 0.6033, 0.418], ["O", 0.4734, 0.6361, 0.8703], ["O", 0.107, 0.274, 0.2343], ["O", 0.3336, 0.7391, 0.6883], ["Ge", 0.8875, 0.9745, 0.6847], ["Ge", 0.8102, 0.144, 0.3001], ["O", 0.3092, 0.8755, 0.9538], ["O", 0.1733, 0.931, 0.2307], ["O", 0.5142, 0.2951, 0.3053], ["Ge", 0.5929, 0.2557, 0.1972], ["O", 0.9659, 0.8702, 0.1548], ["O", 0.8879, 0.4018, 0.2173], ["O", 0.1336, 0.5316, 0.0888], ["O", 0.4747, 0.0473, 0.9434], ["O", 0.1568, 0.9715, 0.4679], ["Ba", 0.6322, 0.9292, 0.216], ["O", 0.0149, 0.2126, 0.9125], ["Ba", 0.2516, 0.6621, 0.877], ["Ge", 0.4228, 0.1176, 0.0626], ["O", 0.142, 0.5647, 0.5093], ["O", 0.759, 0.3957, 0.5113], ["O", 0.2483, 0.9598, 0.6952], ["Ge", 0.884, 0.769, 0.091], ["O", 0.6786, 0.1435, 0.2215], ["O", 0.9106, 0.582, 0.5096], ["Ba", 0.8986, 0.051, 0.0193], ["O", 0.2216, 0.6124, 0.2555], ["O", 0.2829, 0.2531, 0.7312], ["O", 0.7858, 0.2368, 0.9672], ["O", 0.0904, 0.9683, 0.0005], ["O", 0.7291, 0.1555, 0.4293], ["Ba", 0.7376, 0.5719, 0.2059], ["Ge", 0.7043, 0.0448, 0.5181], ["Ge", 0.5765, 0.6932, 0.9476], ["Ge", 0.2739, 0.5402, 0.1393], ["O", 0.0197, 0.6511, 0.3175], ["O", 0.8297, 0.8547, 0.7403], ["O", 0.837, 0.9885, 0.5475], ["O", 0.0354, 0.4179, 0.3873], ["O", 0.4871, 0.3766, 0.742], ["O", 0.327, 0.4133, 0.1644], ["O", 0.1179, 0.1374, 0.6327], ["O", 0.5206, 0.2271, 0.0729], ["O", 0.7239, 0.9623, 0.929], ["Ba", 0.3042, 0.4248, 0.3774], ["Ba", 0.5697, 0.3034, 0.5118], ["Ba", 0.4858, 0.4427, 0.999], ["Ge", 0.7694, 0.844, 0.8712], ["O", 0.5295, 0.8217, 0.0062], ["O", 0.2875, 0.2423, 0.4918], ["O", 0.4417, 0.9006, 0.3436], ["O", 0.3577, 0.6176, 0.0591], ["O", 0.6379, 0.1116, 0.6218], ["O", 0.0241, 0.9327, 0.6582], ["Ba", 0.982, 0.8896, 0.3762], ["Ba", 0.6444, 0.1328, 0.8274], ["O", 0.4864, 0.5154, 0.4608], ["O", 0.1102, 0.3576, 0.6125], ["Ba", 0.9025, 0.2582, 0.5904], ["Ge", 0.442, 0.9063, 0.9229], ["Ge", 0.3669, 0.873, 0.6816], ["Ge", 0.8241, 0.3213, 0.1029], ["O", 0.1436, 0.7489, 0.0985], ["O", 0.8381, 0.0065, 0.2874], ["O", 0.5274, 0.737, 0.4995], ["O", 0.6331, 0.5943, 0.0289]]}, "structure_after_r2scan": {"lattice_angstrom": [[11.661, 0.194, -0.052], [0.194, 12.362, 0.196], [-0.052, 0.196, 12.549]], "sites_fractional": [["Ba", 0.4991, 0.5968, 0.666], ["Ba", 0.2789, 0.0763, 0.3255], ["O", 0.3, 0.4753, 0.6678], ["Ge", 0.1482, 0.008, 0.6053], ["O", 0.8574, 0.0981, 0.7535], ["O", 0.688, 0.7352, 0.8488], ["O", 0.8878, 0.7967, 0.9533], ["Ge", 0.0979, 0.89, 0.1288], ["O", 0.4447, 0.9349, 0.5666], ["Ge", 0.3437, 0.3781, 0.7751], ["Ba", 0.1488, 0.3274, 0.0389], ["O", 0.9209, 0.2283, 0.3725], ["Ge", 0.2136, 0.2566, 0.6096], ["Ge", 0.1514, 0.5017, 0.6368], ["Ba", 0.8657, 0.5723, 0.7999], ["Ba", 0.1797, 0.0716, 0.8693], ["O", 0.7259, 0.5788, 0.6442], ["O", 0.9404, 0.6418, 0.1208], ["O", 0.286, 0.167, 0.0179], ["O", 0.2909, 0.4277, 0.8922], ["O", 0.6508, 0.9278, 0.4524], ["Ba", 0.3678, 0.7908, 0.1801], ["Ge", 0.8875, 0.2951, 0.8986], ["O", 0.4856, 0.917, 0.7819], ["Ge", 0.7672, 0.5292, 0.5236], ["O", 0.0799, 0.5677, 0.7341], ["O", 0.8997, 0.3957, 0.0027], ["Ge", 0.5111, 0.8695, 0.4628], ["Ge", 0.0298, 0.5494, 0.4212], ["O", 0.7398, 0.7761, 0.1428], ["O", 0.6777, 0.359, 0.1479], ["O", 0.8547, 0.3585, 0.7785], ["O", 0.4256, 0.0265, 0.1681], ["O", 0.8835, 0.2027, 0.1719], ["Ge", 0.9976, 0.3188, 0.2886], ["O", 0.5217, 0.6565, 0.2716], ["Ge", 0.5453, 0.6194, 0.4023], ["Ge", 0.0853, 0.6359, 0.178], ["O", 0.6991, 0.5986, 0.4119], ["O", 0.4775, 0.6321, 0.8608], ["O", 0.1278, 0.2687, 0.2446], ["O", 0.3377, 0.7561, 0.6921], ["Ge", 0.8921, 0.9809, 0.6913], ["Ge", 0.8171, 0.146, 0.3035], ["O", 0.3047, 0.8807, 0.9347], ["O", 0.1646, 0.9229, 0.2458], ["O", 0.4999, 0.2838, 0.3042], ["Ge", 0.5834, 0.2536, 0.1972], ["O", 0.9508, 0.8657, 0.1631], ["O", 0.8976, 0.4017, 0.2112], ["O", 0.1359, 0.5377, 0.0815], ["O", 0.4788, 0.0449, 0.9493], ["O", 0.1544, 0.9747, 0.4757], ["Ba", 0.6353, 0.9376, 0.2245], ["O", 0.0064, 0.2089, 0.9194], ["Ba", 0.2491, 0.6725, 0.8727], ["Ge", 0.4162, 0.1146, 0.0596], ["O", 0.1515, 0.5634, 0.5054], ["O", 0.7505, 0.392, 0.514], ["O", 0.2686, 0.9865, 0.6907], ["Ge", 0.8743, 0.7691, 0.092], ["O", 0.6812, 0.1451, 0.2223], ["O", 0.914, 0.5679, 0.5061], ["Ba", 0.8815, 0.0523, 0.0309], ["O", 0.2306, 0.6016, 0.2461], ["O", 0.2791, 0.2544, 0.7377], ["O", 0.7706, 0.2413, 0.9763], ["O", 0.0865, 0.9776, 0.0224], ["O", 0.7283, 0.1515, 0.4265], ["Ba", 0.7317, 0.5698, 0.2034], ["Ge", 0.7083, 0.041, 0.5161], ["Ge", 0.5794, 0.6891, 0.9399], ["Ge", 0.285, 0.54, 0.1266], ["O", 0.0222, 0.6476, 0.3151], ["O", 0.8368, 0.8602, 0.744], ["O", 0.8505, 0.9917, 0.5532], ["O", 0.0518, 0.4179, 0.3784], ["O", 0.4914, 0.3634, 0.7691], ["O", 0.3406, 0.4114, 0.1476], ["O", 0.116, 0.1491, 0.6206], ["O", 0.513, 0.224, 0.0756], ["O", 0.7166, 0.9658, 0.9198], ["Ba", 0.303, 0.4111, 0.3561], ["Ba", 0.5579, 0.2944, 0.5069], ["Ba", 0.5004, 0.4357, 0.9843], ["Ge", 0.7707, 0.8487, 0.8698], ["O", 0.5291, 0.8136, 0.9987], ["O", 0.3043, 0.251, 0.5032], ["O", 0.4463, 0.9017, 0.3434], ["O", 0.367, 0.6232, 0.0506], ["O", 0.6352, 0.1067, 0.6143], ["O", 0.0411, 0.9482, 0.6846], ["Ba", 0.9874, 0.8777, 0.3853], ["Ba", 0.6317, 0.1379, 0.8149], ["O", 0.4814, 0.5086, 0.4617], ["O", 0.1079, 0.3655, 0.6123], ["Ba", 0.8996, 0.2576, 0.5965], ["Ge", 0.4458, 0.9094, 0.9181], ["Ge", 0.3813, 0.8854, 0.6838], ["Ge", 0.8232, 0.3222, 0.1061], ["O", 0.1428, 0.7531, 0.1075], ["O", 0.8506, 0.0103, 0.2942], ["O", 0.5243, 0.7298, 0.493], ["O", 0.6469, 0.5884, 0.0167]]}, "run_times": ["r²SCAN and HSE06 on the channel's crystal in our DFT code (8 atoms): 8 s on 16 vCPUs (Intel Xeon).", "melt, quench and vibrations of the glass with PET-MAD, 6 runs (104 atoms): 1,744 to 1,913 s each on 4 vCPUs (AMD EPYC).", "r²SCAN relaxation of the glass in our DFT code, 6 runs (104 atoms): 133 to 1,072 s each on 16 vCPUs (AMD EPYC, Intel Xeon).", "levels of the glass in our DFT code, once with HSE06 and twice with dielectric-dependent PBE0, 6 runs (104 atoms): 379 to 655 s each on 16 vCPUs (AMD EPYC, Intel Xeon).", "melt and quench of the insulator on the channel with PET-MAD, 10 runs (279 atoms): 696 to 2,069 s each on 16 vCPUs (AMD EPYC, Intel Xeon).", "r²SCAN relaxation of the stack in our DFT code, 10 runs (375 atoms): 301 to 569 s each on 16 vCPUs (AMD EPYC, Intel Xeon)."]}